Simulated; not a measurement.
{"formula": "NaAlMo2O8", "space_group": "C2/c", "property": "shifts of the vibrations at Γ with pressure", "method": {"name": "harmonic modes at Γ, from force constants by perturbation theory in r²SCAN, in cells with 2% less and more volume, with the shape and atoms relaxed", "program": "The DFT code, with our own scripts for the modes and their slopes", "known_error": "In our tests on 14 insulators without moments, half of 62 measured slopes, all under 10 cm⁻¹ per GPa, were met within 0.4, and nine in ten within 1.1."}, "notes": ["A Grüneisen parameter is −d ln ν/d ln V, and a slope is that times the frequency over the bulk modulus, both at zero pressure and 0 K.", "Under 50 cm⁻¹ neither a Grüneisen parameter nor a slope counts as a value, since a small error in the forces can change them much.", "In our tests, two codes' Grüneisen parameters differed by up to 0.15 for lines above 170 cm⁻¹, and mostly by up to 0.4 for those from 90 to 150, and none under 90 was compared. For a line near 90 cm⁻¹ that pressure softens fast, they were −5.9 and −4.4.", "Polar modes are taken at their transverse frequencies.", "The cell's angles change too, so the axes' changes needn't add up to the volume's.", "The remaining notes are on the crystal's structure and ground state.", "In a wide-gap oxide of Ti, V, Nb, Ta, Mo or W, the gap in r²SCAN is typically 0 to 15% below the measured edge of absorption, by our tests."], "values": {"highest_mode_slope_cm-1_per_GPa": 5.1, "highest_mode_gruneisen_parameter": 0.2, "least_gruneisen_parameter_of_modes_from_50_cm-1": -0.5, "modes": [{"frequency_cm-1": 41, "symmetry": "Au", "allowed_in": "infrared", "gruneisen_parameter": null, "slope_cm-1_per_GPa": null, "kinetic_energy_and_motion": "Mo 56%, O 35%"}, {"frequency_cm-1": 51, "symmetry": "Bu", "allowed_in": "infrared", "gruneisen_parameter": 2.0, "slope_cm-1_per_GPa": 2.7, "kinetic_energy_and_motion": "Mo 53%, O 34%"}, {"frequency_cm-1": 57, "symmetry": "Au", "allowed_in": "infrared", "gruneisen_parameter": 3.2, "slope_cm-1_per_GPa": 4.8, "kinetic_energy_and_motion": "Mo 56%, O 38%"}, {"frequency_cm-1": 76, "symmetry": "Bg", "allowed_in": "Raman", "gruneisen_parameter": 3.2, "slope_cm-1_per_GPa": 6.3, "kinetic_energy_and_motion": "O 65%, Mo 29%"}, {"frequency_cm-1": 76, "symmetry": "Ag", "allowed_in": "Raman", "gruneisen_parameter": -0.4, "slope_cm-1_per_GPa": -0.7, "kinetic_energy_and_motion": "O 49%, Mo 48%"}, {"frequency_cm-1": 91, "symmetry": "Ag", "allowed_in": "Raman", "gruneisen_parameter": 1.0, "slope_cm-1_per_GPa": 2.4, "kinetic_energy_and_motion": "O 58%, Mo 32%"}, {"frequency_cm-1": 99, "symmetry": "Bg", "allowed_in": "Raman", "gruneisen_parameter": 1.4, "slope_cm-1_per_GPa": 3.5, "kinetic_energy_and_motion": "Mo 40%, O 38%, Na 22%"}, {"frequency_cm-1": 107, "symmetry": "Bg", "allowed_in": "Raman", "gruneisen_parameter": 3.0, "slope_cm-1_per_GPa": 8.5, "kinetic_energy_and_motion": "Na 42%, O 35%, Mo 23%"}, {"frequency_cm-1": 111, "symmetry": "Bu", "allowed_in": "infrared", "gruneisen_parameter": 5.1, "slope_cm-1_per_GPa": 14.8, "kinetic_energy_and_motion": "Na 83%"}, {"frequency_cm-1": 119, "symmetry": "Ag", "allowed_in": "Raman", "gruneisen_parameter": -0.5, "slope_cm-1_per_GPa": -1.5, "kinetic_energy_and_motion": "O 69%, Mo 30%"}, {"frequency_cm-1": 126, "symmetry": "Bg", "allowed_in": "Raman", "gruneisen_parameter": 2.6, "slope_cm-1_per_GPa": 8.4, "kinetic_energy_and_motion": "O 59%, Na 26%"}, {"frequency_cm-1": 131, "symmetry": "Ag", "allowed_in": "Raman", "gruneisen_parameter": 1.2, "slope_cm-1_per_GPa": 4.0, "kinetic_energy_and_motion": "O 62%, Mo 23%"}, {"frequency_cm-1": 151, "symmetry": "Bu", "allowed_in": "infrared", "gruneisen_parameter": 1.3, "slope_cm-1_per_GPa": 5.0, "kinetic_energy_and_motion": "O 88%"}, {"frequency_cm-1": 160, "symmetry": "Au", "allowed_in": "infrared", "gruneisen_parameter": 1.2, "slope_cm-1_per_GPa": 5.1, "kinetic_energy_and_motion": "O 57%, Na 36%"}, {"frequency_cm-1": 163, "symmetry": "Bg", "allowed_in": "Raman", "gruneisen_parameter": 1.0, "slope_cm-1_per_GPa": 4.3, "kinetic_energy_and_motion": "Mo 59%, O 35%"}, {"frequency_cm-1": 167, "symmetry": "Bu", "allowed_in": "infrared", "gruneisen_parameter": 1.7, "slope_cm-1_per_GPa": 7.5, "kinetic_energy_and_motion": "Na 66%, O 27%"}, {"frequency_cm-1": 175, "symmetry": "Bg", "allowed_in": "Raman", "gruneisen_parameter": 0.29, "slope_cm-1_per_GPa": 1.3, "kinetic_energy_and_motion": "O 91%"}, {"frequency_cm-1": 179, "symmetry": "Au", "allowed_in": "infrared", "gruneisen_parameter": 1.14, "slope_cm-1_per_GPa": 5.3, "kinetic_energy_and_motion": "O 49%, Na 46%"}, {"frequency_cm-1": 179, "symmetry": "Ag", "allowed_in": "Raman", "gruneisen_parameter": 1.17, "slope_cm-1_per_GPa": 5.5, "kinetic_energy_and_motion": "Na 47%, O 46%"}, {"frequency_cm-1": 184, "symmetry": "Au", "allowed_in": "infrared", "gruneisen_parameter": 0.09, "slope_cm-1_per_GPa": 0.5, "kinetic_energy_and_motion": "O 88%"}, {"frequency_cm-1": 190, "symmetry": "Bg", "allowed_in": "Raman", "gruneisen_parameter": 1.94, "slope_cm-1_per_GPa": 9.6, "kinetic_energy_and_motion": "Na 84%"}, {"frequency_cm-1": 194, "symmetry": "Ag", "allowed_in": "Raman", "gruneisen_parameter": 1.1, "slope_cm-1_per_GPa": 5.6, "kinetic_energy_and_motion": "O 46%, Mo 28%, Na 26%"}, {"frequency_cm-1": 215, "symmetry": "Bu", "allowed_in": "infrared", "gruneisen_parameter": 0.03, "slope_cm-1_per_GPa": 0.1, "kinetic_energy_and_motion": "O 95%"}, {"frequency_cm-1": 226, "symmetry": "Au", "allowed_in": "infrared", "gruneisen_parameter": 0.15, "slope_cm-1_per_GPa": 0.9, "kinetic_energy_and_motion": "O 95%"}, {"frequency_cm-1": 231, "symmetry": "Bu", "allowed_in": "infrared", "gruneisen_parameter": 1.6, "slope_cm-1_per_GPa": 9.7, "kinetic_energy_and_motion": "O 78%, Na 19%"}, {"frequency_cm-1": 237, "symmetry": "Ag", "allowed_in": "Raman", "gruneisen_parameter": 0.96, "slope_cm-1_per_GPa": 5.9, "kinetic_energy_and_motion": "O 67%, Mo 32%"}, {"frequency_cm-1": 263, "symmetry": "Bg", "allowed_in": "Raman", "gruneisen_parameter": 1.63, "slope_cm-1_per_GPa": 11.2, "kinetic_energy_and_motion": "O 68%, Mo 23%"}, {"frequency_cm-1": 280, "symmetry": "Au", "allowed_in": "infrared", "gruneisen_parameter": 0.14, "slope_cm-1_per_GPa": 1.0, "kinetic_energy_and_motion": "O 63%, Al 20%, Mo 15%"}, {"frequency_cm-1": 290, "symmetry": "Bu", "allowed_in": "infrared", "gruneisen_parameter": 0.46, "slope_cm-1_per_GPa": 3.5, "kinetic_energy_and_motion": "O 57%, Mo 24%, Al 18%"}, {"frequency_cm-1": 303, "symmetry": "Au", "allowed_in": "infrared", "gruneisen_parameter": 0.72, "slope_cm-1_per_GPa": 5.8, "kinetic_energy_and_motion": "O 73%"}, {"frequency_cm-1": 308, "symmetry": "Bu", "allowed_in": "infrared", "gruneisen_parameter": 0.78, "slope_cm-1_per_GPa": 6.3, "kinetic_energy_and_motion": "O 75%"}, {"frequency_cm-1": 337, "symmetry": "Au", "allowed_in": "infrared", "gruneisen_parameter": -0.02, "slope_cm-1_per_GPa": -0.2, "kinetic_energy_and_motion": "O 86%"}, {"frequency_cm-1": 338, "symmetry": "Bg", "allowed_in": "Raman", "gruneisen_parameter": 0.28, "slope_cm-1_per_GPa": 2.4, "kinetic_energy_and_motion": "O 76%, Mo 24%"}, {"frequency_cm-1": 342, "symmetry": "Bu", "allowed_in": "infrared", "gruneisen_parameter": 0.28, "slope_cm-1_per_GPa": 2.5, "kinetic_energy_and_motion": "O 84%"}, {"frequency_cm-1": 352, "symmetry": "Ag", "allowed_in": "Raman", "gruneisen_parameter": 0.17, "slope_cm-1_per_GPa": 1.6, "kinetic_energy_and_motion": "O 80%, Mo 20%"}, {"frequency_cm-1": 355, "symmetry": "Bu", "allowed_in": "infrared", "gruneisen_parameter": 0.0, "slope_cm-1_per_GPa": 0.0, "kinetic_energy_and_motion": "O 67%, Al 22%"}, {"frequency_cm-1": 356, "symmetry": "Ag", "allowed_in": "Raman", "gruneisen_parameter": 0.22, "slope_cm-1_per_GPa": 2.1, "kinetic_energy_and_motion": "O 84%, Mo 16%"}, {"frequency_cm-1": 362, "symmetry": "Bg", "allowed_in": "Raman", "gruneisen_parameter": 0.26, "slope_cm-1_per_GPa": 2.4, "kinetic_energy_and_motion": "O 85%"}, {"frequency_cm-1": 368, "symmetry": "Au", "allowed_in": "infrared", "gruneisen_parameter": 0.16, "slope_cm-1_per_GPa": 1.5, "kinetic_energy_and_motion": "O 70%, Al 19%"}, {"frequency_cm-1": 378, "symmetry": "Au", "allowed_in": "infrared", "gruneisen_parameter": 0.21, "slope_cm-1_per_GPa": 2.1, "kinetic_energy_and_motion": "O 76%, Al 16%"}, {"frequency_cm-1": 383, "symmetry": "Ag", "allowed_in": "Raman", "gruneisen_parameter": 0.13, "slope_cm-1_per_GPa": 1.3, "kinetic_energy_and_motion": "O 99%"}, {"frequency_cm-1": 384, "symmetry": "Bu", "allowed_in": "infrared", "gruneisen_parameter": 0.31, "slope_cm-1_per_GPa": 3.1, "kinetic_energy_and_motion": "O 69%, Al 26%"}, {"frequency_cm-1": 386, "symmetry": "Bg", "allowed_in": "Raman", "gruneisen_parameter": 0.27, "slope_cm-1_per_GPa": 2.7, "kinetic_energy_and_motion": "O 100%"}, {"frequency_cm-1": 392, "symmetry": "Ag", "allowed_in": "Raman", "gruneisen_parameter": 0.37, "slope_cm-1_per_GPa": 3.8, "kinetic_energy_and_motion": "O 98%"}, {"frequency_cm-1": 393, "symmetry": "Au", "allowed_in": "infrared", "gruneisen_parameter": 0.05, "slope_cm-1_per_GPa": 0.5, "kinetic_energy_and_motion": "Al 78%"}, {"frequency_cm-1": 396, "symmetry": "Bu", "allowed_in": "infrared", "gruneisen_parameter": 0.14, "slope_cm-1_per_GPa": 1.4, "kinetic_energy_and_motion": "Al 66%, O 17%, Mo 15%"}, {"frequency_cm-1": 397, "symmetry": "Bg", "allowed_in": "Raman", "gruneisen_parameter": 0.39, "slope_cm-1_per_GPa": 4.1, "kinetic_energy_and_motion": "O 98%"}, {"frequency_cm-1": 423, "symmetry": "Ag", "allowed_in": "Raman", "gruneisen_parameter": 0.76, "slope_cm-1_per_GPa": 8.4, "kinetic_energy_and_motion": "O 99%"}, {"frequency_cm-1": 428, "symmetry": "Bg", "allowed_in": "Raman", "gruneisen_parameter": 0.89, "slope_cm-1_per_GPa": 10.0, "kinetic_energy_and_motion": "O 98%"}, {"frequency_cm-1": 472, "symmetry": "Bu", "allowed_in": "infrared", "gruneisen_parameter": 0.85, "slope_cm-1_per_GPa": 10.5, "kinetic_energy_and_motion": "Al 56%, O 36%"}, {"frequency_cm-1": 474, "symmetry": "Au", "allowed_in": "infrared", "gruneisen_parameter": 0.96, "slope_cm-1_per_GPa": 11.9, "kinetic_energy_and_motion": "Al 50%, O 42%"}, {"frequency_cm-1": 511, "symmetry": "Bu", "allowed_in": "infrared", "gruneisen_parameter": 0.84, "slope_cm-1_per_GPa": 11.2, "kinetic_energy_and_motion": "Al 53%, O 46%"}, {"frequency_cm-1": 558, "symmetry": "Au", "allowed_in": "infrared", "gruneisen_parameter": 0.7, "slope_cm-1_per_GPa": 10.2, "kinetic_energy_and_motion": "Al 57%, O 43%"}, {"frequency_cm-1": 775, "symmetry": "Bg", "allowed_in": "Raman", "gruneisen_parameter": 0.35, "slope_cm-1_per_GPa": 7.0, "kinetic_energy_and_motion": "O 80%, Mo 20%; stretches Mo–O"}, {"frequency_cm-1": 777, "symmetry": "Ag", "allowed_in": "Raman", "gruneisen_parameter": 0.36, "slope_cm-1_per_GPa": 7.2, "kinetic_energy_and_motion": "O 80%, Mo 20%; stretches Mo–O"}, {"frequency_cm-1": 811, "symmetry": "Bu", "allowed_in": "infrared", "gruneisen_parameter": 0.28, "slope_cm-1_per_GPa": 5.9, "kinetic_energy_and_motion": "O 81%, Mo 19%; stretches Mo–O"}, {"frequency_cm-1": 814, "symmetry": "Au", "allowed_in": "infrared", "gruneisen_parameter": 0.31, "slope_cm-1_per_GPa": 6.5, "kinetic_energy_and_motion": "O 81%, Mo 18%; stretches Mo–O"}, {"frequency_cm-1": 818, "symmetry": "Ag", "allowed_in": "Raman", "gruneisen_parameter": 0.23, "slope_cm-1_per_GPa": 4.9, "kinetic_energy_and_motion": "O 81%, Mo 19%; stretches Mo–O"}, {"frequency_cm-1": 818, "symmetry": "Bg", "allowed_in": "Raman", "gruneisen_parameter": 0.24, "slope_cm-1_per_GPa": 5.1, "kinetic_energy_and_motion": "O 81%, Mo 19%; stretches Mo–O"}, {"frequency_cm-1": 864, "symmetry": "Au", "allowed_in": "infrared", "gruneisen_parameter": 0.21, "slope_cm-1_per_GPa": 4.7, "kinetic_energy_and_motion": "O 85%, Mo 15%; stretches Mo–O"}, {"frequency_cm-1": 865, "symmetry": "Bu", "allowed_in": "infrared", "gruneisen_parameter": 0.22, "slope_cm-1_per_GPa": 5.0, "kinetic_energy_and_motion": "O 85%, Mo 15%; stretches Mo–O"}, {"frequency_cm-1": 895, "symmetry": "Bu", "allowed_in": "infrared", "gruneisen_parameter": 0.05, "slope_cm-1_per_GPa": 1.1, "kinetic_energy_and_motion": "O 83%, Mo 17%; stretches Mo–O"}, {"frequency_cm-1": 950, "symmetry": "Ag", "allowed_in": "Raman", "gruneisen_parameter": -0.07, "slope_cm-1_per_GPa": -1.8, "kinetic_energy_and_motion": "O 82%, Mo 18%; stretches Mo–O"}, {"frequency_cm-1": 952, "symmetry": "Au", "allowed_in": "infrared", "gruneisen_parameter": -0.08, "slope_cm-1_per_GPa": -1.9, "kinetic_energy_and_motion": "O 83%, Mo 17%; stretches Mo–O"}, {"frequency_cm-1": 982, "symmetry": "Bg", "allowed_in": "Raman", "gruneisen_parameter": 0.08, "slope_cm-1_per_GPa": 2.0, "kinetic_energy_and_motion": "O 84%, Mo 16%; stretches Mo–O"}, {"frequency_cm-1": 985, "symmetry": "Bu", "allowed_in": "infrared", "gruneisen_parameter": 0.15, "slope_cm-1_per_GPa": 3.9, "kinetic_energy_and_motion": "O 96%; stretches Mo–O"}, {"frequency_cm-1": 987, "symmetry": "Ag", "allowed_in": "Raman", "gruneisen_parameter": 0.18, "slope_cm-1_per_GPa": 4.6, "kinetic_energy_and_motion": "O 98%; stretches Mo–O"}, {"frequency_cm-1": 988, "symmetry": "Bg", "allowed_in": "Raman", "gruneisen_parameter": 0.19, "slope_cm-1_per_GPa": 4.8, "kinetic_energy_and_motion": "O 97%; stretches Mo–O"}, {"frequency_cm-1": 990, "symmetry": "Au", "allowed_in": "infrared", "gruneisen_parameter": 0.2, "slope_cm-1_per_GPa": 5.1, "kinetic_energy_and_motion": "O 93%; stretches Mo–O"}], "bulk_modulus_GPa": 38, "percent_change_of_axes_for_1_percent_of_volume": {"a": 0.08, "b": 0.24, "c": 0.68}}, "structure": {"cell": {"a": 9.636, "b": 5.238, "c": 13.313, "beta": 90.49}, "sites": [["Na", "4e", 0, 0.0755, 0.25], ["Al", "4a", 0, 0, 0], ["Mo", "8f", 0.1736, 0.4655, 0.6189], ["O", "8f", 0.0731, 0.1769, 0.6126], ["O", "8f", 0.0952, 0.3001, 0.0426], ["O", "8f", 0.1518, 0.0903, 0.4202], ["O", "8f", 0.171, 0.4172, 0.2396]], "relaxed_in": "r²SCAN", "starting_structure": "a measured one from the Crystallography Open Database"}, "ground_state": {"method": "r²SCAN", "program": "dft", "energy_above_hull_meV_per_atom": 0, "magnetic_order": "none"}, "notes_on_the_results": {"notes": ["A separate calculation of its harmonic spectrum, by frozen waves, found no imaginary mode at its own wavevectors."]}, "run_times": {"this_property": ["r²SCAN relaxation in a fixed cell, 9 runs (24 atoms, 120 k-points): from 12 s (1 step) to 37 s (6 steps) on 16 vCPUs (AMD EPYC), summing to 3.9 min.", "r²SCAN DFPT Γ-point phonons with their ground state, 3 runs (24 atoms, 30 k-points): 31 to 69 s each on 16 vCPUs, summing to 2.5 min.", "Together these used 1.7 vCPU-hours."]}}